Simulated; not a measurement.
{"formula": "CuGa2Te3I", "space_group": "Cm", "property": "relaxed structure and formation energy", "method": {"name": "r²SCAN+rVV10", "program": "dft"}, "notes": ["A learned potential took the relaxation's first steps, and DFT finished it. No distortion of lower symmetry was looked for, except any that an order of spins or orbitals brings, so the crystal may be unstable against one.", "The values with spin–orbit coupling rest on a further run, with no atom moved. All the others leave it out.", "The hull is built from a list of measured and predicted phases of these elements, in the same method. Most of those were relaxed by a learned potential and then loosely by DFT, which in a few left the potential's cell as it was.", "In our tests the cohesive energies of 22 transition metals missed by 0.4 eV per atom on average, and a compound carries its elements' errors in proportion.", "A label such as Ga1 counts that element's sites, in the structure's order.", "Our list of phases has no other structure of this formula, so none was compared.", "r²SCAN binds monovalent Cu in halides too weakly against divalent Cu and the metal, by 0.3 to 0.5 eV for each Cu atom in our tests against measurement. So it makes the real CuCl, CuBr and CuI unstable, and halides with less Cu too stable.", "r²SCAN+rVV10 puts Cu's and Ag's filled d levels too high, so such a compound's gap is typically 0.6 to 1.1 eV too narrow, and can close.", "With spin–orbit coupling a gap in r²SCAN+rVV10 is usually too narrow, so it needn't be nearer the real one than the gap without."], "values": {"formation_energy_eV_per_atom": -0.37, "energy_above_hull_meV_per_atom": 23, "cohesive_energy_eV_per_atom": 3.11, "band_gap_eV": 0.71, "gap_is_direct": false, "least_direct_gap_eV": 0.73, "density_g_per_cm3": 5.59, "volume_Å3_per_atom": 30.26, "magnetic_order": "none", "formation_energy_with_spin_orbit_eV_per_atom": -0.361, "band_gap_with_spin_orbit_eV": 0.6, "least_direct_gap_with_spin_orbit_eV": 0.69, "dimensions_of_bonding": 3, "is_polar": true, "nearest_neighbours_Å": {"Cu–Te": 2.54, "Ga–I": 2.59, "Ga–Te": 2.62}, "neighbours": {"Cu": "3 Te at 2.54 Å and 1 I at 2.63 Å [CuTe₃I tetrahedron]", "Ga1": "1 I at 2.59 Å and 3 Te (1 at 2.62 and 2 at 2.66 Å) [GaITe₃ tetrahedron, angles 104 to 113°]", "Ga2": "4 Te (2 at 2.62, 1 at 2.63 and 1 at 2.66 Å) [GaTe₄ tetrahedron]", "Te1": "2 Cu at 2.54 Å and 2 Ga at 2.62 and 2.63 Å", "Te2": "3 Ga at 2.66 Å", "Te3": "1 Cu at 2.54 Å and 2 Ga at 2.62 Å", "I": "1 Ga at 2.59 Å and 1 Cu at 2.63 Å (Ga–I–Cu 111°)"}, "lowest_mixture_of_other_formulas": [{"formula": "CuGaTe2", "space_group": "I-42d", "share_of_atoms": 0.571, "formation_energy_eV_per_atom": -0.32, "structure_is_from": "the Materials Project"}, {"formula": "GaTeI", "space_group": "P2_1/c", "share_of_atoms": 0.429, "formation_energy_eV_per_atom": -0.49, "structure_is_by_analogy": true}], "energy_above_that_mixture_meV_per_atom": 23}, "structure": {"cell": {"a": 13.91, "b": 4.183, "c": 7.371, "beta": 99.05}, "sites": [["Cu", "2a", 0, 0, 0], ["Ga", "2a", 0.2535, 0, 0.7362], ["Ga", "2a", 0.4999, 0, 0.4947], ["Te", "2a", 0.4435, 0, 0.8193], ["Te", "2a", 0.6932, 0, 0.5269], ["Te", "2a", 0.9327, 0, 0.3008], ["I", "2a", 0.1911, 0, 0.0491]], "relaxed_in": "r²SCAN+rVV10", "before_relaxation": {"source": "a calculated one, made by putting other elements into a structure from the Materials Project or the Crystallography Open Database and relaxing it with the learned potential PET-OMat", "space_group": "Cm", "cell": {"a": 14.18, "b": 4.249, "c": 7.537, "beta": 98.26}, "sites": [["Cu", "2a", 0, 0, 0], ["Ga", "2a", 0.2555, 0, 0.7323], ["Ga", "2a", 0.5052, 0, 0.4975], ["Te", "2a", 0.4447, 0, 0.8203], ["Te", "2a", 0.6971, 0, 0.5247], ["Te", "2a", 0.9387, 0, 0.3057], ["I", "2a", 0.1891, 0, 0.0401]]}}, "notes_on_the_results": {"notes": ["Through its 3 Te and 1 I, Cu shares corners with 2 Cu (Cu–Te–Cu 111°) and 7 Ga. Through its 3 Te and 1 I, Ga1 shares corners with 3 Cu and 5 Ga (Ga–Te–Ga 103 to 106°). Through its 4 Te, Ga2 shares corners with 4 Cu and 5 Ga (Ga–Te–Ga 103 to 106°).", "The formation energy is relative to fcc Cu, α-Ga, trigonal Te and solid I₂.", "No moments survive from a start with parallel spins.", "The band gap is indirect, from Γ to a point near k = (0.87, 0, −0.01). The least direct gap lies at a point near k = (0.87, 0, −0.01). Here k is in the reciprocal axes of the conventional cell."], "on_the_method": {"known_error": "On compounds with a large volume per atom in our tests, it missed measured formation enthalpies by 0.06 eV per atom and volumes by 1.7% on average. Its competing phases and elements may have used any of our builds. Put on one zero, their energies agreed within 0.13 meV per atom in nine of ten, but about one magnetic run in fifty ended in another state."}}, "run_times": {"relaxation_and_ground_state": ["r²SCAN+rVV10 single point, 4 runs (7 atoms): from 12 s (60 k-points) to 31 s (200 k-points) on 4 vCPUs (Intel Xeon), summing to 94 s.", "r²SCAN+rVV10 relaxation (7 atoms, 80 k-points, 6 steps): 12 s on 16 vCPUs (Intel Xeon).", "r²SCAN+rVV10 single point with band energies (7 atoms, 120 k-points, bands at 196 k-points): 21 s on 16 vCPUs (Intel Xeon).", "r²SCAN+rVV10 single point with band energies, 2 runs (7 atoms, 120 k-points, bands at 22 k-points): 27 to 32 s each on 4 vCPUs (Intel Xeon).", "r²SCAN+rVV10+SOC single point with band energies, 2 runs (7 atoms, 60 k-points): 16 s (with a search for the band edges over many further k-points) and 22 s (bands at 12 k-points) on 16 vCPUs (Intel Xeon).", "Together these used 29 vCPU-minutes."]}}